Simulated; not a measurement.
{"formula": "BaGa", "space_group": "Pnma", "property": "optical response and colour of a metal", "method": {"name": "r²SCAN", "program": "dft", "known_error": "In our tests on 21 metals, its reflectance near 633 nm missed the measured one by 4 percentage points in the median, but by 19 to 28 in copper, TiN and AuAl₂, and in an earlier test by 38 in VN."}, "notes": ["The spectrum is that of independent particles, without local fields or spin–orbit coupling. The free electrons' damping isn't calculated, but taken as 0.1 eV. The transitions between bands are smeared by 0.1 eV, and their lifetimes, which would smooth peaks and dips, are left out.", "A reflectance is a flat surface's at normal incidence, and the colour is that of its mirror reflection in daylight. They and ε are means over polarisations. The film is free-standing and has that mean ε, and the sunlight is AM1.5G. The sphere is far smaller than the wavelength, and a value for a range is a mean over photon energy. The dip is the lowest clear local minimum from 390 to 750 nm, and its place is only rough.", "The lowest plasmon is taken as the first energy at which ε₁ rises through zero with an ε₂ under 2, or under 5 if that zero is sharp. The strongest peak of energy loss can lie far higher. Over 8 eV ε₁ often grazes zero, so the plasmon can be many eV wide, and another zero could have counted. Its energy hasn't been tested against measurement."], "structure": {"cell": {"a": 10.767, "b": 4.587, "c": 5.679}, "sites": [["Ba", "4c", 0.154, 0.25, 0.0407], ["Ga", "4c", 0.4629, 0.25, 0.9311]], "relaxed_in": "r²SCAN", "starting_structure": "a calculated one from the Alexandria database"}, "values": {"unscreened_plasma_energy_of_free_electrons_eV": 2.04, "least_unscreened_plasma_energy_over_polarisations_eV": 1.41, "polarisation_of_plasmon_and_onset": "along b", "lowest_plasmon_eV": 9.49, "interband_onset_eV": null, "reflectance_percent": {"450 nm": 53, "550 nm": 52, "633 nm": 50, "650 nm": 49}, "permittivity_at_633_nm": {"ε1": 4.0, "ε2": 19}, "dip_in_reflectance": {"wavelength_nm": 720, "reflectance_percent": 45}, "interband_ε2": {"0.5 eV": 10, "0.75 eV": 15, "1 eV": 16, "1.25 eV": 24, "1.5 eV": 18, "2 eV": 19, "3 eV": 12, "5 eV": 5.0}, "colour_CIELAB": {"L*": 77, "a*": 0, "b*": -1, "C*": 1}, "sunlight_absorbed_by_an_opaque_piece_percent": 51, "daylight_through_a_10_nm_film_percent": 26, "width_of_hyperbolic_range_eV": 0.0, "absorption_of_a_small_sphere_in_water_um2_per_um3": {"400 to 700 nm": 15, "700 to 1350 nm": 4.9}, "mean_interband_ε2_from_800_to_2500_nm": 18}, "ground_state": {"method": "r²SCAN", "program": "dft", "energy_above_hull_meV_per_atom": 33, "magnetic_order": "none"}, "notes_on_the_results": {"notes": ["The free electrons' plasma energy is 2.04 eV (1.8 along a, 2.7 along b and 1.4 along c). The plasmon is given for light polarised along b, where the crystal conducts best. That polarisation's ε₁ first rises through zero at 0.44 eV, but with an ε₂ of 17 that is too damped to count as a plasmon. The lowest zero that is sharp, or has little loss, is the plasmon at 9.49 eV.", "Up to 8 eV, the mean ε₂ of the transitions between bands has a local peak of 25 at 1.3 eV. For light polarised along b, the ε₂ of the transitions between bands is already over 1 at 0.3 eV, the lowest energy that is looked at, so no onset is given. A clear window, in which it stays under 1 just above the plasmon, is looked for only where the plasmon lies under 5 eV.", "At 633 nm, by axis, ε is 12 + 16i along a, −7.7 + 30i along b and 8.0 + 12i along c. Depending on the polarisation, it reflects 45% along a, 65% along b and 40% along c, a contrast of 25 points.", "The absorption of a small sphere of it in water has no strong, clear peak between 0.5 and 5 eV, but rises to 111 μm² per μm³ by 5 eV. The sphere's plasmon needs ε₁ near −3.5 and a small ε₂.", "From 1.84 eV to 2.80 eV, ε₁ is negative for one polarisation and positive for another, and that is the widest of several such stretches. But to count as hyperbolic it has to be larger in size than ε₂ in both, and no such range is 0.05 eV wide. Within that stretch it comes nearest at 2.12 eV, where ε is 9.3 + 21i along a, −11 + 20i along b and 7.5 + 14i along c.", "The remaining notes are on the crystal's structure and ground state.", "Another structure of this formula, one built by analogy with a form of EuGa, in space group P-1, lies 28 meV per atom below the crystal."]}, "run_times": {"this_property": ["r²SCAN single point with independent-particle optics (8 atoms, 210 k-points, 105-point k-mesh for the optics, 143 bands, k·p interpolation between the k-points): 80 s on 4 vCPUs (Intel Xeon)."]}}